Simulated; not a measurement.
{"formula": "TeSe", "space_group": "P1", "property": "surface energy and band edges", "of": {"face": "(1 0 0)", "terminations": ["2 Se, with TeSe at 0.87 Å beneath it as cut", "2 Te, with TeSe at 1.01 Å beneath it as cut"]}, "method": {"name": "r²SCAN+rVV10 on a slab", "program": "dft"}, "notes": ["The cut breaks no bond between nearest neighbours.", "The slab's two sides differ, so its energy and stress are their means, and any pair of numbers is in the order of the terminations.", "The slab is bare and stoichiometric. A learned potential (PET-OMat) chose its cut.", "The values leave out spin–orbit coupling.", "The remaining notes are on the crystal's structure and ground state.", "Without spin–orbit coupling, a narrow gap in r²SCAN+rVV10 of a compound of Sb, Te, Hg or Tl can be too wide as well as too narrow.", "With spin–orbit coupling a gap in r²SCAN+rVV10 is usually too narrow, so it needn't be nearer the real one than the gap without."], "caution": "Some of these results are doubtful; see the notes after them.", "structure": {"cell": {"a": 4.314, "b": 4.361, "c": 10.986, "alpha": 89.07, "beta": 89.46, "gamma": 61.12}, "sites": [["Te", "1a", 0, 0, 0], ["Te", "1a", 0.0043, 0.9924, 0.5149], ["Te", "1a", 0.7362, 0.7229, 0.336], ["Se", "1a", 0.5047, 0.2229, 0.1666], ["Se", "1a", 0.504, 0.23, 0.6816], ["Se", "1a", 0.7339, 0.7725, 0.8357]], "relaxed_in": "r²SCAN+rVV10", "starting_structure": "a calculated one from the Materials Project", "slab": {"atoms": 36, "thickness_A": 22.7, "surface_cell": {"a": 4.36, "b": 10.99, "gamma": 89.1}}}, "values": {"mean_surface_energy_J_per_m2": null, "ionisation_energy_eV": null, "electron_affinity_eV": null}, "ground_state": {"method": "r²SCAN+rVV10", "program": "dft", "energy_above_hull_meV_per_atom": 2, "magnetic_order": "none"}, "notes_on_the_results": {"notes": ["As cut, the slab seems to have an electric field inside, from a polar cut or from charge that passes between its sides, and it wasn't relaxed. Another termination of this face needn't have one. Such a field tilts a slab's levels, and makes its energy depend on its thickness. So its figures are unreliable, and none is given as a value."], "on_the_method": {"known_error": "None applies, since it gives no value."}}, "run_times": {"this_property": ["The learned potential PET-OMat, first guess at the structure, which DFT may not use (6 atoms): 7 s on 4 vCPUs (Intel Xeon).", "The learned potential PET-OMat, screening and relaxations of candidate slabs, 6 runs (at most 128 atoms): from 46 s (1 face) to 2.6 min (14 faces) on 16 vCPUs (AMD EPYC), summing to 8.4 min.", "r²SCAN+rVV10 single point, 45 runs: from 6 s (6 atoms, 210 k-points) to 6.8 min (84 atoms, 35 k-points, cell with vacuum) on 16 vCPUs, summing to 81 min.", "r²SCAN+rVV10 single point, 3 runs (6 atoms, 189 k-points): 16 to 17 s each on 4 vCPUs (AMD EPYC), summing to 50 s.", "r²SCAN+rVV10 relaxation in a fixed cell, 12 runs (6 k-points, cell with vacuum): from 80 s (48 atoms, 7 steps) to 4.0 min (84 atoms, 7 steps) on 16 vCPUs, summing to 31 min.", "r²SCAN+rVV10 single point with band energies, 6 runs (12 k-points, bands at 17 k-points, cell with vacuum): from 4.0 min (72 atoms) to 6.4 min (84 atoms) on 16 vCPUs (AMD EPYC), summing to 32 min.", "r²SCAN+rVV10 single point with band energies, 2 runs (6 atoms, bands at 1 k-point): 10 s (96 k-points) and 11 s (112 k-points) on 4 vCPUs (AMD EPYC).", "HSE06 single point with band energies (6 atoms, 96 k-points, bands at 6 k-points): 44 s on 16 vCPUs (AMD EPYC).", "HSE06 single point, 6 runs (4 k-points, cell with vacuum): from 49 min (48 atoms) to 4.1 h (60 atoms) on 32 vCPUs, summing to 13 h.", "Together these used 450 vCPU-hours.", "These runs were for 10 cuts of its faces together."]}}